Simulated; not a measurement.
{"formula": "Sr2AgWO6", "space_group": "C2/m", "property": "band gap and magnetic moments under pressure", "method": {"name": "r²SCAN, from cells of slightly less and more volume with the shape and atoms relaxed, at 0 K", "program": "dft", "known_error": "In our tests of r²SCAN on nine mostly stiff crystals without moments, the gap's dE/d ln V was on average 1.0 eV from the measured one and its dE/dP 7 meV per GPa, though a soft crystal's error per GPa can be many times that, and those tests say nothing of a magnet's slopes."}, "notes": ["The slopes leave out spin–orbit coupling, which can change them.", "The remaining notes are on the crystal's structure and ground state.", "r²SCAN can choose the wrong magnetic order, or give one to a crystal that really has none."], "caution": "Some of these results are doubtful; see the notes after them.", "structure": {"cell": {"a": 10.248, "b": 5.563, "c": 5.63, "beta": 120.78}, "sites": [["Ag", "2a", 0, 0, 0], ["Sr", "4i", 0.2453, 0, 0.7288], ["W", "2d", 0, 0.5, 0.5], ["O", "4i", 0.2959, 0, 0.2029], ["O", "8j", 0.0562, 0.2577, 0.3225]], "relaxed_in": "r²SCAN", "starting_structure": "a calculated one from the Alexandria database"}, "values": {"gap_slope_with_pressure_meV_per_GPa": 8.4, "gap_slope_with_log_volume_eV": -0.86, "least_direct_gap_slope_with_log_volume_eV": -0.26, "log_moment_slope_with_log_volume": 0.56, "hydrostatic_bulk_modulus_GPa": 102}, "ground_state": {"method": "r²SCAN", "program": "dft", "energy_above_hull_meV_per_atom": 74, "band_gap_eV": 0.63, "band_gap_with_spin_orbit_eV": 0.63, "magnetic_order": "antiferromagnetic"}, "notes_on_the_results": {"notes": ["With 2% less and more volume (steps of 0.02 in ln V), and the shape and atoms relaxed, in the same magnetic order, the pressure changes by +2.20 and −1.90 GPa, which is a bulk modulus of 102 GPa. Each 1% of volume changes a by 0.49%, b by 0.22% and c by 0.02%, and the angles too.", "The r²SCAN gap changes by +17 meV when squeezed and by −17 meV when stretched, so dE/d ln V is −0.86 eV and dE/dP is 8.4 meV per GPa.", "The least direct gap changes by +2 meV when squeezed and by −8 meV when stretched, so its dE/d ln V is −0.26 eV and its dE/dP is 2.5 meV per GPa. The two sides differ, so that slope is rough.", "The integral of the spin density's size, which is 0.09 μB per atom, changes by −1.08% when squeezed and by +1.15% when stretched, so d ln m/d ln V is 0.56.", "A slope of under 1 eV in the volume is within the method's error, so even its sign is unsure.", "The remaining notes are on the crystal's structure and ground state.", "Without a U, the gap in r²SCAN of a compound with moments on an open d shell can be several times too narrow."]}, "run_times": {"this_property": ["r²SCAN relaxation in a fixed cell, 9 runs (20 atoms, 192 k-points, spin-polarised): from 22 s (1 step) to 62 s (4 steps) on 16 vCPUs (AMD EPYC), summing to 6.1 min.", "r²SCAN single point with band energies, 3 runs (20 atoms, 192 k-points, spin-polarised): from 26 s (bands at 44 k-points) to 30 s (bands at 54 k-points) on 16 vCPUs, summing to 86 s.", "Together these used 2.0 vCPU-hours."]}}